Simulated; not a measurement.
{"series": "NiAl(110) | about 7.5 O atoms per nm² | another conductor", "what_changes": "that conductor, and with it the match of the lattices", "about": "These values are gathered from the members' own records, and the series may have further members that aren't given here. A pair of members is compared in the methods that have both. The methods disagree on it if two put it in opposite orders, each by more than any stated margin, and it's otherwise too close to tell if one is within that margin. Signs are counted likewise. A percentage is null where the mean size is within the margin. Agreement between methods doesn't show that they're right.", "quantities": [{"quantity": "the specific resistance at 300 K, in fΩ m²", "methods_and_checks": ["Landauer transmission at zero bias between perfect leads, by plane-wave DFT, with every method on one structure. The value is 1/G − (1/G₁ + 1/G₂)/2, where G₁ and G₂ are the ballistic conductances of the two leads alone. A join with foreign atoms is in the lowest form that was found with the conductors' faces free to rearrange, and not as a process would leave it. Leads of one conductor are aligned or twinned, so their clean join has no ordinary grain boundary and little or no resistance, whereas two conductors' has its own. Its values can differ twofold between nearly tied forms, or between repeats. This method missed its lab check. On sharp joins of 27 pairs of elemental metals, the main method differed from the resistances measured in cold, mostly sputtered multilayers by a factor of 1.8 on average, with 16 too high, and several off by over threefold. A magnet counted by a quarter of the sum of its two spins' resistances. Without the 4 pairs that mix most in those samples the mean factor was 1.6. Where two pairs' measurements differ by over 75%, it ordered them rightly 83% of the time. Through a layer of h-BN it was many orders of magnitude under the one measurement, whose transferred sheet may not have been in clean contact. We found no usable measurement for a conducting liner, a residue or a compound's join."], "members": [{"member": "NiAl(110)", "note": "It has 6.9 per nm². From the bottom up, the repeat's layers of atoms around the O are 5 Al + 5 Ni / 4 Al + 3 Ni / 4 O / 4 Al + 3 Ni / 6 Ni + 4 Al, with 2.0, 1.0, 1.0 and 2.0 Å between their mean heights. The plane there that the fewest bonds between the leads' atoms cross has 52% as many as in the lower crystal, counting a bond as fading from 2.55 to 2.85 Å. Other forms, in r²SCAN: 1.63 (0.06 J/m² higher) and 1.78 (0.07 J/m² higher).", "r²SCAN": 1.76, "PBEsol": 1.7, "LAK": 1.83}, {"member": "Ru(0001)", "note": "It has 7.3 per nm². 13:7 cells of Ru:NiAl, with their closest rows 0° apart and strains of up to 1.1%. From the bottom up, the repeat's layers of atoms around the O are 13 Ru / 7 Al + 4 Ni + 3 O + 1 Ru / 7 Ni + 4 Al + 2 O (over 0.9 Å) / 1 O / 7 Al + 7 Ni / 7 Al + 7 Ni, with 2.2, 1.9, 1.0, 1.1 and 2.0 Å between their mean heights. The plane there that the fewest bonds between the leads' atoms cross has 72% as many as in the lower crystal, counting a bond as fading from 2.72 to 3.03 Å. Other forms, in r²SCAN: 1.95 (0.01 J/m² higher, and with moments of up to 0.5 μB) and 2.04 (0.05 J/m² higher).", "r²SCAN": 1.86, "PBEsol": 1.83, "LAK": 1.89}], "agreement": {"margin": 0.02, "all methods": {"on_each_member's_sign": {"agree": 2, "disagree": 0}, "on_each_pair's_order": {"agree": 1, "disagree": 0}}, "PBEsol against r²SCAN": {"on_each_member's_sign": {"agree": 2, "disagree": 0}, "on_each_pair's_order": {"agree": 1, "disagree": 0}, "mean_difference": -0.045, "mean_absolute_difference_as_percent_of_the_mean_size": 2.5, "mean_absolute_difference_in_changes_between_members_as_percent_of_their_mean_size": 30.0}, "LAK against r²SCAN": {"on_each_member's_sign": {"agree": 2, "disagree": 0}, "on_each_pair's_order": {"agree": 1, "disagree": 0}, "mean_difference": 0.05, "mean_absolute_difference_as_percent_of_the_mean_size": 2.8, "mean_absolute_difference_in_changes_between_members_as_percent_of_their_mean_size": 40.0}}}, {"quantity": "the least work of separation that was found, with the foreign atoms free to take either face, in J/m²", "methods_and_checks": ["Plane-wave DFT, at 0 K, with the other methods as single points. A join with foreign atoms is in the lowest form that was found with the conductors' faces free to rearrange, and not as a process would leave it. Leads of one conductor are aligned or twinned, so their clean join has no ordinary grain boundary and little or no resistance, whereas two conductors' has its own. Its values can differ twofold between nearly tied forms, or between repeats. The work of separation is the least that was found for a cut at the join, with the foreign atoms free to take any place on either face, so a fast crack may need more. The leads' atoms only relax after each such move, though that can rebuild a face. None comes from or goes to the bulk on parting, so the faces keep any vacancies of the join. Works of adhesion missed our lab check, on 12 similar pairs, nearly all with Cu. Clean cells at 0 K differed from the measurements, most of which were made hot, by 99% of their size on average (10 too high)."], "members": [{"member": "NiAl(110)", "note": "It has 6.9 per nm². From the bottom up, the repeat's layers of atoms around the O are 5 Al + 5 Ni / 4 Al + 3 Ni / 4 O / 4 Al + 3 Ni / 6 Ni + 4 Al, with 2.0, 1.0, 1.0 and 2.0 Å between their mean heights. The plane there that the fewest bonds between the leads' atoms cross has 52% as many as in the lower crystal, counting a bond as fading from 2.55 to 2.85 Å. On parting, 3 Al + 2 Ni of the leads moved by over 1 Å (up to 1.7), and the work includes whatever that rebuilding gains.", "r²SCAN": 2.81, "PBEsol": 2.86, "RPBE": 2.13}, {"member": "Ru(0001)", "note": "It has 7.3 per nm². 13:7 cells of Ru:NiAl, with their closest rows 0° apart and strains of up to 1.1%. From the bottom up, the repeat's layers of atoms around the O are 13 Ru / 7 Al + 4 Ni + 3 O + 1 Ru / 7 Ni + 4 Al + 2 O (over 0.9 Å) / 1 O / 7 Al + 7 Ni / 7 Al + 7 Ni, with 2.2, 1.9, 1.0, 1.1 and 2.0 Å between their mean heights. The plane there that the fewest bonds between the leads' atoms cross has 72% as many as in the lower crystal, counting a bond as fading from 2.72 to 3.03 Å. On parting, 3 Al of the leads moved by over 1 Å (up to 3.3), and the work includes whatever that rebuilding gains.", "r²SCAN": 2.75, "PBEsol": 2.89, "RPBE": 2.08}], "agreement": {"margin": 0.05, "all methods": {"on_each_member's_sign": {"agree": 2, "disagree": 0}, "on_each_pair's_order": {"agree": 0, "disagree": 0, "too_close_to_tell": 1}}, "PBEsol against r²SCAN": {"on_each_member's_sign": {"agree": 2, "disagree": 0}, "on_each_pair's_order": {"agree": 0, "disagree": 0, "too_close_to_tell": 1}, "mean_difference": 0.095, "mean_absolute_difference_as_percent_of_the_mean_size": 3.4, "mean_absolute_difference_in_changes_between_members_as_percent_of_their_mean_size": 150.0}, "RPBE against r²SCAN": {"on_each_member's_sign": {"agree": 2, "disagree": 0}, "on_each_pair's_order": {"agree": 0, "disagree": 0, "too_close_to_tell": 1}, "mean_difference": -0.675, "mean_absolute_difference_as_percent_of_the_mean_size": 24.3, "mean_absolute_difference_in_changes_between_members_as_percent_of_their_mean_size": 16.7}}}]}